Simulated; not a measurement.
{"material": "ErPt₂ on 4H-SiC(0001)", "family": "contacts to silicon carbide", "design": {"semiconductor": "4H-SiC", "face": "(0001)", "contact": "ErPt2"}, "name": "ErPt₂ on 4H-SiC(0001)", "semiconductor": "4H-SiC", "semiconductor_face": "(0001)", "contact": "ErPt2", "contact_structure": "relaxed from COD 1524291", "contact_space_group": "Fd-3m", "spin": "none, so any magnetic order is left out", "terminating_element": null, "segregated_element": null, "method": "Periodic cells of alternating semiconductor and contact, each with two interfaces and its own orientation of the contact, which takes the strain. The learned potential PET-MAD chose each cell's endings and arrangement. Our DFT code then relaxed all but the semiconductor's middle in r²SCAN (PAW, 480 eV). A barrier joins r²SCAN's Fermi level to the bulk's HSE06 band edges through the electrostatic potential in that middle, with spin–orbit coupling in the valence edge. It is the named face's, and the interface energy is the mean of that face's and the opposite one's. The interface energy is against the bulk semiconductor and the strained contact, whose strain energy is the learned potential's, at the chemical potentials given, which are in the middle of any range that is left free, and against the pure element for any added atoms. That with no reservoir has each cell at the potentials that favour it least, of those that the two crystals allow. A relaxation has settled once its forces are under 0.12 eV/Å and the next step promises under 0.03 eV, or once they are under 0.35 eV/Å and two steps have gained under 0.03 eV.", "check_against_measurements": {"summary": "This method failed its comparison with measurements on such contacts. Against 8 published barriers of cleanly laid or reacted contacts on bare 6H-SiC, it was 0.39 eV off (root mean square), and 0.18 eV too high on average. Seven more, on oxygen-covered 3C-SiC, were 0.71 eV too low. Over all 15, the difference between two contacts was 0.51 eV off, which is worse than the 0.41 eV of predicting none, and had the right sign in only 12 of 23 pairs that differ by 0.2 eV or more. Most compounds, and interface energies, are unchecked. The calculated gaps are 0.11 to 0.14 eV under the measured ones in Hara's thesis (Kyoto University). So these values are this method's, and aren't known to be a real contact's.", "properties": {}}, "known_limit": "Where our DFT code holds a lanthanide's 4f shell in the core, it uses pslibrary's PAW files with an added f projector. That projector was set by agreement with VASP, so a repeat in VASP isn't wholly independent.", "notes": ["with one cell, the barrier is that of the arrangement found, and another search could give a different one", "on this polar face the barrier is rough, as the potential's slope in the semiconductor's middle is followed in a straight line to the face", "the 4f electrons of Er are held in the core, as for a trivalent atom", "every interface is clean and at 0 K; the search lets the outer 3 to 4 Å of each crystal mix, which for a reactive metal can take up most or all of the contact, as that may be only 11 Å thick", "the search is short and can miss the lowest arrangement, and the barriers have no image lowering or band bending", "the k-mesh is shifted to leave out the zone's centre, so states at a band's very edge aren't sampled; a negative barrier means that the Fermi level lies in the band, and its size is rough", "VASP supplied the band edges' small steps from the k-mesh to the true extrema, and the spin–orbit shift", "the learned potential was given Y in place of Er", "the search could add or remove outer atoms, so the element that meets the contact needn't be the one that usually ends this face"], "electron_barrier_eV": 1.6, "hole_barrier_eV": 1.53, "hse06_band_gap_eV": 3.14, "interface_energy_J_per_m2": 1.25, "interface_energy_with_no_reservoir_J_per_m2": 2.18, "values_are": "means over the cells", "cells_without_a_result": 0, "barrier_standard_error_eV": 0.27, "barrier_standard_error_is": "from the 0.27 eV by which such a contact's cells usually scatter", "chemical_potentials_against_the_elements_eV": {"Si": -0.36, "C": -0.36, "Er": -1.82, "Pt": -0.91}, "cells": [{"contact_face": "(111)", "contact_strains_percent": [-0.8, -0.8], "area_angstrom2": 24.6, "formula": "C24Er6Pt14Si27", "electron_barrier_eV": 1.6, "hole_barrier_eV": 1.53, "interface_energy_J_per_m2": 1.25, "rough_electron_barrier_at_the_opposite_face_eV": 1.2, "k_mesh": [6, 6, 1], "largest_force_eV_per_angstrom": 0.08, "relaxation_settled": true, "thickest_mixed_layer_angstrom": 0.0, "contact_atoms": 20, "contact_atoms_over_3.6_angstrom_from_the_semiconductors": 14, "structure_from_the_learned_potential": {"lattice_angstrom": [[0.0, 5.327, 0.0], [-4.614, -2.664, 0.0], [-1.958, 0.573, 37.344]], "species": ["Er", "Pt", "Er", "Pt", "Pt", "Si", "Si", "Si", "C", "C", "C", "Si", "Si", "Si", "C", "C", "C", "Si", "Si", "Si", "C", "C", "C", "Si", "Si", "Si", "C", "C", "C", "Si", "Si", "Si", "C", "C", "C", "Si", "Si", "Si", "C", "C", "C", "Si", "Si", "Si", "C", "C", "C", "Si", "Si", "Si", "C", "C", "C", "Si", "Si", "Si", "Pt", "Pt", "Pt", "Er", "Pt", "Er", "Pt", "Pt", "Pt", "Er", "Pt", "Er", "Pt", "Pt", "Pt"], "cartesian_positions_angstrom": [[-4.07, -0.455, -14.112], [-2.699, 2.101, -13.435], [-0.849, -0.461, -12.633], [-3.241, 0.366, -11.191], [-1.297, 2.33, -11.176], [-1.765, -1.025, -9.82], [-3.204, 2.14, -9.709], [-4.369, -1.16, -9.696], [-1.545, -0.891, -7.912], [-3.076, 1.789, -7.862], [-4.598, -0.894, -7.85], [-1.539, 0.885, -7.268], [-4.616, 0.889, -7.266], [-3.066, 3.555, -7.202], [-1.539, 0.884, -5.365], [-3.07, -1.774, -5.329], [-4.618, 0.89, -5.364], [-4.617, -0.887, -4.725], [-1.534, 4.442, -4.718], [-3.076, 1.771, -4.723], [-4.614, -0.888, -2.836], [-1.538, 4.44, -2.836], [-3.076, 1.776, -2.836], [-3.076, 0.0, -2.205], [0.0, 0.0, -2.205], [-1.538, 2.664, -2.205], [-3.076, 0.0, -0.312], [0.0, 0.0, -0.312], [-1.538, 2.664, -0.312], [-4.614, -0.888, 0.312], [-1.538, 4.44, 0.312], [-3.076, 1.776, 0.312], [-4.614, -0.888, 2.199], [-1.538, 4.44, 2.199], [-3.076, 1.776, 2.199], [-1.538, 0.888, 2.83], [-3.076, -1.776, 2.83], [-4.614, 0.888, 2.83], [-1.534, 0.89, 4.725], [-3.076, -1.778, 4.725], [-4.615, 0.891, 4.726], [-4.608, -0.883, 5.352], [-1.543, 4.442, 5.351], [-3.073, 1.771, 5.352], [-4.605, -0.878, 7.24], [-1.547, -0.884, 7.24], [-3.071, 1.767, 7.24], [-4.613, 2.666, 7.841], [-1.536, 2.665, 7.864], [-3.075, 0.002, 7.914], [0.0, 5.33, 9.698], [-1.539, 2.666, 9.745], [-3.076, 0.001, 9.88], [-1.482, 4.434, 10.424], [-3.096, 1.83, 10.423], [-0.035, 1.735, 10.426], [-3.078, 2.523, 12.705], [-0.65, 1.414, 12.708], [-0.903, 4.068, 12.712], [-3.082, 0.009, 13.992], [-1.551, 2.66, 14.994], [-0.0, 0.03, 15.532], [-2.347, -1.264, 17.154], [-4.593, 0.145, 17.191], [-2.244, 1.391, 17.286], [-4.59, -2.588, 18.846], [-3.084, -0.025, 19.446], [-1.504, 2.75, 19.944], [-3.801, 1.494, 21.558], [-1.462, 0.201, 21.6], [-3.729, -1.172, 21.834]]}, "structure_relaxed_in_r2scan": {"lattice_angstrom": [[0.0, 5.327, 0.0], [-4.614, -2.664, 0.0], [-1.924, 0.502, 37.192]], "species": ["Er", "Pt", "Er", "Pt", "Pt", "Si", "Si", "Si", "C", "C", "C", "Si", "Si", "Si", "C", "C", "C", "Si", "Si", "Si", "C", "C", "C", "Si", "Si", "Si", "C", "C", "C", "Si", "Si", "Si", "C", "C", "C", "Si", "Si", "Si", "C", "C", "C", "Si", "Si", "Si", "C", "C", "C", "Si", "Si", "Si", "C", "C", "C", "Si", "Si", "Si", "Pt", "Pt", "Pt", "Er", "Pt", "Er", "Pt", "Pt", "Pt", "Er", "Pt", "Er", "Pt", "Pt", "Pt"], "cartesian_positions_angstrom": [[-4.057, -0.361, -14.089], [-2.718, 2.142, -13.375], [-0.827, -0.41, -12.629], [-3.206, 0.352, -11.197], [-1.275, 2.36, -11.188], [-1.843, -1.082, -9.795], [-3.174, 2.135, -9.711], [-4.36, -1.152, -9.708], [-1.544, -0.9, -7.914], [-3.076, 1.78, -7.861], [-4.597, -0.906, -7.856], [-1.538, 0.877, -7.273], [-4.616, 0.879, -7.272], [-3.069, 3.544, -7.199], [-1.539, 0.88, -5.366], [-3.071, -1.778, -5.326], [-4.618, 0.885, -5.365], [-4.618, -0.889, -4.726], [-1.533, 4.438, -4.721], [-3.076, 1.767, -4.726], [-4.614, -0.888, -2.836], [-1.538, 4.44, -2.836], [-3.076, 1.776, -2.836], [-3.076, 0.0, -2.205], [0.0, 0.0, -2.205], [-1.538, 2.664, -2.205], [-3.076, 0.0, -0.312], [0.0, 0.0, -0.312], [-1.538, 2.664, -0.312], [-4.614, -0.888, 0.312], [-1.538, 4.44, 0.312], [-3.076, 1.776, 0.312], [-4.614, -0.888, 2.199], [-1.538, 4.44, 2.199], [-3.076, 1.776, 2.199], [-1.538, 0.888, 2.83], [-3.076, -1.776, 2.83], [-4.614, 0.888, 2.83], [-1.537, 0.889, 4.725], [-3.079, -1.778, 4.725], [-4.616, 0.89, 4.725], [-4.612, -0.882, 5.355], [-1.545, 4.441, 5.354], [-3.075, 1.771, 5.355], [-4.612, -0.88, 7.244], [-1.55, -0.886, 7.244], [-3.074, 1.77, 7.244], [-4.617, 2.665, 7.85], [-1.54, 2.665, 7.878], [-3.08, 0.002, 7.912], [-0.006, 5.33, 9.706], [-1.543, 2.667, 9.776], [-3.081, 0.002, 9.876], [-1.495, 4.444, 10.437], [-3.107, 1.82, 10.433], [-0.029, 1.736, 10.434], [-3.082, 2.495, 12.718], [-0.618, 1.404, 12.728], [-0.917, 4.087, 12.721], [-3.084, 0.007, 14.018], [-1.55, 2.659, 14.959], [0.004, 0.036, 15.547], [-2.392, -1.287, 17.102], [-4.598, 0.201, 17.156], [-2.198, 1.368, 17.254], [-4.588, -2.577, 18.802], [-3.088, -0.051, 19.396], [-1.506, 2.756, 19.85], [-3.812, 1.521, 21.454], [-1.448, 0.26, 21.516], [-3.69, -1.151, 21.801]]}}], "notes_on_the_results": {"notes": ["the search could add or remove atoms at the chemical potentials given, as if from a reservoir, and the interface energy includes what that gained; had the two crystals been their only source, with pure elements left over, the same cells would give 2.18 J/m², or less if those elements reacted in turn"]}, "run_times": ["structure search with the learned potential PET-MAD (71 atoms): 369 s on 16 vCPUs (AMD EPYC).", "r²SCAN relaxation in our DFT code (71 atoms): 73 s on 16 vCPUs (AMD EPYC).", "r²SCAN single point in our DFT code (71 atoms): 290 s on 16 vCPUs (AMD EPYC)."]}